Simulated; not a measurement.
{"material": "WGe₂ on 6H-SiC(0001)", "family": "contacts to silicon carbide", "design": {"semiconductor": "6H-SiC", "face": "(0001)", "contact": "WGe2"}, "name": "WGe₂ on 6H-SiC(0001)", "semiconductor": "6H-SiC", "semiconductor_face": "(0001)", "contact": "WGe2", "contact_structure": "MoSi₂ type", "contact_space_group": "I4/mmm", "spin": "none, so any magnetic order is left out", "terminating_element": null, "segregated_element": null, "method": "Periodic cells of alternating semiconductor and contact, each with two interfaces and its own orientation of the contact, which takes the strain. The learned potential PET-MAD chose each cell's endings and arrangement. Our DFT code then relaxed all but the semiconductor's middle in r²SCAN (PAW, 480 eV). A barrier joins r²SCAN's Fermi level to the bulk's HSE06 band edges through the electrostatic potential in that middle, with spin–orbit coupling in the valence edge. It is the named face's, and the interface energy is the mean of that face's and the opposite one's. The interface energy is against the bulk semiconductor and the strained contact, whose strain energy is the learned potential's, at the chemical potentials given, which are in the middle of any range that is left free, and against the pure element for any added atoms. That with no reservoir has each cell at the potentials that favour it least, of those that the two crystals allow. A relaxation has settled once its forces are under 0.12 eV/Å and the next step promises under 0.03 eV, or once they are under 0.35 eV/Å and two steps have gained under 0.03 eV.", "check_against_measurements": {"summary": "This method failed its comparison with measurements on such contacts. Against 8 published barriers of cleanly laid or reacted contacts on bare 6H-SiC, it was 0.39 eV off (root mean square), and 0.18 eV too high on average. Seven more, on oxygen-covered 3C-SiC, were 0.71 eV too low. Over all 15, the difference between two contacts was 0.51 eV off, which is worse than the 0.41 eV of predicting none, and had the right sign in only 12 of 23 pairs that differ by 0.2 eV or more. Most compounds, and interface energies, are unchecked. The calculated gaps are 0.11 to 0.14 eV under the measured ones in Hara's thesis (Kyoto University). So these values are this method's, and aren't known to be a real contact's.", "properties": {}}, "notes": ["on this polar face the barrier is rough, as the potential's slope in the semiconductor's middle is followed in a straight line to the face", "every interface is clean and at 0 K; the search lets the outer 3 to 4 Å of each crystal mix, which for a reactive metal can take up most or all of the contact, as that may be only 11 Å thick", "the search is short and can miss the lowest arrangement, and the barriers have no image lowering or band bending", "the k-mesh is shifted to leave out the zone's centre, so states at a band's very edge aren't sampled; a negative barrier means that the Fermi level lies in the band, and its size is rough", "VASP supplied the band edges' small steps from the k-mesh to the true extrema, and the spin–orbit shift", "the search could add or remove outer atoms, so the element that meets the contact needn't be the one that usually ends this face"], "electron_barrier_eV": 1.29, "hole_barrier_eV": 1.62, "hse06_band_gap_eV": 2.91, "interface_energy_J_per_m2": 2.09, "interface_energy_with_no_reservoir_J_per_m2": 2.09, "values_are": "means over the cells", "cells_without_a_result": 0, "barrier_standard_error_eV": 0.29, "barrier_standard_error_is": "from these cells' scatter", "chemical_potentials_against_the_elements_eV": {"Si": -0.36, "C": -0.36, "W": 0.13, "Ge": 0.13}, "cells": [{"contact_face": "(110)", "contact_strains_percent": [0.0, -0.5], "area_angstrom2": 57.4, "formula": "C63Ge36Si63W14", "electron_barrier_eV": 1.0, "hole_barrier_eV": 1.91, "interface_energy_J_per_m2": 1.97, "rough_electron_barrier_at_the_opposite_face_eV": 1.62, "k_mesh": [4, 4, 1], "largest_force_eV_per_angstrom": 0.103, "relaxation_settled": true, "thickest_mixed_layer_angstrom": 0.0, "contact_atoms": 50, "contact_atoms_over_3.6_angstrom_from_the_semiconductors": 36, "structure_from_the_learned_potential": {"lattice_angstrom": [[-1.538, 7.993, 0.0], [-6.153, -5.329, 0.0], [-2.214, 1.179, 37.078]], "species": ["Ge", "Ge", "Ge", "Ge", "W", "W", "Ge", "Ge", "W", "W", "Ge", "Ge", "Ge", "Ge", "Ge", "Ge", "C", "C", "C", "C", "C", "C", "C", "Si", "Si", "Si", "Si", "Si", "Si", "Si", "C", "C", "C", "C", "C", "C", "C", "Si", "Si", "Si", "Si", "Si", "Si", "Si", "C", "C", "C", "C", "C", "C", "C", "Si", "Si", "Si", "Si", "Si", "Si", "Si", "C", "C", "C", "C", "C", "C", "C", "Si", "Si", "Si", "Si", "Si", "Si", "Si", "C", "C", "C", "C", "C", "C", "C", "Si", "Si", "Si", "Si", "Si", "Si", "Si", "C", "C", "C", "C", "C", "C", "C", "Si", "Si", "Si", "Si", "Si", "Si", "Si", "C", "C", "C", "C", "C", "C", "C", "Si", "Si", "Si", "Si", "Si", "Si", "Si", "C", "C", "C", "C", "C", "C", "C", "Si", "Si", "Si", "Si", "Si", "Si", "Si", "C", "C", "C", "C", "C", "C", "C", "Si", "Si", "Si", "Si", "Si", "Si", "Si", "Ge", "Ge", "Ge", "Ge", "Ge", "Ge", "W", "W", "Ge", "Ge", "W", "W", "Ge", "Ge", "Ge", "Ge", "Ge", "Ge", "Ge", "Ge", "Ge", "Ge", "W", "W", "W", "Ge", "Ge", "Ge", "Ge", "Ge", "Ge", "W", "W", "W"], "cartesian_positions_angstrom": [[-3.295, 4.899, -14.85], [-2.86, 2.241, -14.856], [-0.259, 1.32, -14.885], [-4.371, -2.191, -14.85], [-5.428, 3.151, -14.89], [-6.892, -1.345, -14.892], [-4.915, 0.407, -14.519], [-7.398, 1.389, -14.486], [-2.307, -0.43, -14.776], [-3.085, 3.563, -12.629], [-4.366, 1.304, -12.282], [-6.618, -1.994, -12.394], [-1.816, 5.832, -12.26], [-5.72, 3.766, -12.387], [-2.904, -2.0, -12.389], [-1.726, 1.1, -12.385], [-4.614, 0.897, -10.35], [-3.074, 3.549, -10.388], [-6.167, -1.789, -10.413], [-1.535, 6.206, -10.33], [-6.142, 3.565, -10.402], [-3.067, -1.761, -10.365], [-1.547, 0.867, -10.354], [-4.62, -0.891, -9.82], [-6.155, 1.783, -9.784], [-1.554, 4.416, -9.745], [-6.153, -3.564, -9.792], [-1.541, -0.887, -9.747], [-4.589, 4.441, -9.758], [-3.069, 1.795, -9.735], [-4.624, -0.891, -7.904], [-6.156, 1.784, -7.883], [-6.152, -3.556, -7.89], [-1.541, -0.89, -7.859], [-1.536, 4.434, -7.855], [-4.616, 4.443, -7.866], [-3.076, 1.776, -7.85], [-6.152, 0.001, -7.247], [-3.086, -0.005, -7.24], [-4.618, -2.663, -7.25], [-4.618, 2.667, -7.235], [-7.693, 2.665, -7.238], [-1.534, 2.659, -7.23], [-3.076, 5.326, -7.23], [-4.618, -2.663, -5.351], [-6.152, 0.002, -5.349], [-3.082, -0.003, -5.345], [-4.619, 2.666, -5.342], [-0.0, 0.001, -5.344], [-1.537, 2.662, -5.339], [-3.077, 5.328, -5.339], [-6.152, -3.553, -4.719], [-1.537, 4.44, -4.721], [-4.617, -0.889, -4.721], [-6.154, 1.776, -4.72], [-1.54, -0.888, -4.721], [-3.079, 1.775, -4.721], [-4.618, 4.442, -4.721], [-6.153, -3.553, -2.831], [-1.538, 4.441, -2.831], [-4.615, -0.888, -2.831], [-6.153, 1.776, -2.831], [-1.538, -0.888, -2.831], [-3.077, 1.776, -2.831], [-4.615, 4.441, -2.831], [-1.538, 0.888, -2.204], [-3.077, 3.553, -2.204], [-6.153, -1.776, -2.204], [-1.538, 6.217, -2.204], [-3.077, -1.776, -2.204], [-4.615, 0.888, -2.204], [-6.153, 3.553, -2.204], [-1.538, 0.888, -0.317], [-3.077, 3.553, -0.317], [-6.153, -1.776, -0.317], [-1.538, 6.217, -0.317], [-3.077, -1.776, -0.317], [-4.615, 0.888, -0.317], [-6.153, 3.553, -0.317], [-4.615, -2.664, 0.314], [-6.153, 0.0, 0.314], [-3.077, 0.0, 0.314], [-4.615, 2.664, 0.314], [0.0, 0.0, 0.314], [-1.538, 2.664, 0.314], [-3.077, 5.329, 0.314], [-4.615, -2.664, 2.206], [-6.153, 0.0, 2.206], [-3.077, 0.0, 2.206], [-4.615, 2.664, 2.206], [0.0, 0.0, 2.206], [-1.538, 2.664, 2.206], [-3.077, 5.329, 2.206], [-1.538, 0.888, 2.831], [-3.077, 3.553, 2.831], [-6.153, -1.776, 2.831], [-1.538, 6.217, 2.831], [-3.077, -1.776, 2.831], [-4.615, 0.888, 2.831], [-6.153, 3.553, 2.831], [-1.54, 0.887, 4.724], [-3.078, 3.554, 4.722], [-6.156, -1.775, 4.722], [-1.538, 6.219, 4.725], [-3.075, -1.777, 4.723], [-4.613, 0.89, 4.723], [-6.154, 3.556, 4.723], [-6.156, -3.551, 5.344], [-1.542, 4.442, 5.346], [-4.615, -0.889, 5.34], [-6.151, 1.78, 5.343], [-1.538, -0.89, 5.348], [-3.076, 1.78, 5.347], [-4.614, 4.44, 5.348], [-6.156, -3.552, 7.233], [-4.614, -0.89, 7.232], [-6.151, 1.782, 7.238], [-3.074, 1.784, 7.246], [-1.544, 4.442, 7.245], [-4.611, 4.438, 7.25], [-1.538, -0.889, 7.249], [-6.155, 0.003, 7.84], [-3.079, 0.008, 7.851], [-4.62, -2.672, 7.858], [-4.614, 2.663, 7.874], [-6.151, -5.319, 7.865], [-1.528, 2.665, 7.879], [-3.079, 5.328, 7.878], [-4.617, -2.678, 9.745], [-6.149, 0.001, 9.733], [0.001, 0.009, 9.759], [-1.521, 2.672, 9.783], [-3.086, 0.02, 9.759], [-4.619, 2.653, 9.805], [-3.081, 5.328, 9.818], [-4.611, -0.897, 10.315], [-1.55, -0.864, 10.348], [-3.057, 1.792, 10.395], [-6.176, 1.752, 10.374], [-4.633, 4.436, 10.404], [-1.515, 4.451, 10.388], [-6.137, -3.555, 10.541], [-2.537, 1.984, 12.796], [-5.06, 4.217, 12.803], [-1.375, -0.421, 12.71], [-4.765, -1.383, 12.652], [-6.503, 1.858, 12.825], [-1.166, 4.221, 12.823], [-6.08, -3.609, 13.117], [-6.858, 0.324, 15.216], [-4.242, -0.54, 14.954], [-1.737, -1.531, 14.956], [-2.247, 1.221, 15.276], [-3.722, -3.277, 15.345], [-2.742, 3.884, 15.286], [-4.789, 2.068, 15.226], [-5.838, -5.0, 15.288], [-6.284, -2.328, 15.307], [-1.979, -0.145, 17.518], [-5.045, 3.436, 17.59], [-6.572, -0.977, 17.597], [-2.47, 2.486, 17.581], [-3.994, -1.904, 17.539], [-7.103, 1.619, 17.583], [-2.967, 5.201, 17.625], [-4.552, 0.751, 17.582], [-6.064, -3.687, 17.601], [-4.255, -0.546, 19.93], [-5.831, -5.027, 19.978], [-2.738, 3.901, 19.902], [-4.793, 2.043, 19.92], [-6.31, -2.383, 19.919], [-1.689, -1.454, 19.972], [-3.762, -3.242, 19.922], [-6.805, 0.312, 19.913], [-2.245, 1.197, 19.873]]}, "structure_relaxed_in_r2scan": {"lattice_angstrom": [[-1.538, 7.993, 0.0], [-6.153, -5.329, 0.0], [-2.224, 1.207, 37.002]], "species": ["Ge", "Ge", "Ge", "Ge", "W", "W", "Ge", "Ge", "W", "W", "Ge", "Ge", "Ge", "Ge", "Ge", "Ge", "C", "C", "C", "C", "C", "C", "C", "Si", "Si", "Si", "Si", "Si", "Si", "Si", "C", "C", "C", "C", "C", "C", "C", "Si", "Si", "Si", "Si", "Si", "Si", "Si", "C", "C", "C", "C", "C", "C", "C", "Si", "Si", "Si", "Si", "Si", "Si", "Si", "C", "C", "C", "C", "C", "C", "C", "Si", "Si", "Si", "Si", "Si", "Si", "Si", "C", "C", "C", "C", "C", "C", "C", "Si", "Si", "Si", "Si", "Si", "Si", "Si", "C", "C", "C", "C", "C", "C", "C", "Si", "Si", "Si", "Si", "Si", "Si", "Si", "C", "C", "C", "C", "C", "C", "C", "Si", "Si", "Si", "Si", "Si", "Si", "Si", "C", "C", "C", "C", "C", "C", "C", "Si", "Si", "Si", "Si", "Si", "Si", "Si", "C", "C", "C", "C", "C", "C", "C", "Si", "Si", "Si", "Si", "Si", "Si", "Si", "Ge", "Ge", "Ge", "Ge", "Ge", "Ge", "W", "W", "Ge", "Ge", "W", "W", "Ge", "Ge", "Ge", "Ge", "Ge", "Ge", "Ge", "Ge", "Ge", "Ge", "W", "W", "W", "Ge", "Ge", "Ge", "Ge", "Ge", "Ge", "W", "W", "W"], "cartesian_positions_angstrom": [[-3.279, 4.89, -14.814], [-2.852, 2.239, -14.812], [-0.238, 1.284, -14.839], [-4.372, -2.183, -14.794], [-5.436, 3.117, -14.834], [-6.864, -1.34, -14.858], [-4.888, 0.398, -14.46], [-7.398, 1.381, -14.404], [-2.287, -0.435, -14.711], [-3.074, 3.568, -12.624], [-4.429, 1.425, -12.255], [-6.563, -2.066, -12.374], [-1.735, 5.733, -12.217], [-5.8, 3.852, -12.373], [-2.883, -2.007, -12.368], [-1.729, 1.108, -12.358], [-4.629, 0.909, -10.356], [-3.076, 3.547, -10.371], [-6.173, -1.788, -10.4], [-1.53, 6.192, -10.317], [-6.15, 3.568, -10.395], [-3.065, -1.762, -10.374], [-1.562, 0.865, -10.358], [-4.625, -0.889, -9.831], [-6.162, 1.79, -9.773], [-1.56, 4.407, -9.726], [-6.16, -3.563, -9.785], [-1.544, -0.892, -9.752], [-4.59, 4.435, -9.757], [-3.08, 1.8, -9.732], [-4.623, -0.887, -7.908], [-6.156, 1.787, -7.875], [-6.156, -3.555, -7.883], [-1.537, -0.891, -7.862], [-1.536, 4.433, -7.843], [-4.617, 4.446, -7.864], [-3.078, 1.775, -7.847], [-6.151, 0.003, -7.249], [-3.084, -0.007, -7.247], [-4.62, -2.658, -7.255], [-4.618, 2.669, -7.236], [-7.693, 2.666, -7.24], [-1.536, 2.66, -7.23], [-3.076, 5.328, -7.232], [-4.618, -2.662, -5.352], [-6.15, 0.003, -5.348], [-3.08, -0.004, -5.347], [-4.616, 2.667, -5.341], [-0.001, 0.001, -5.343], [-1.537, 2.661, -5.337], [-3.077, 5.328, -5.339], [-6.152, -3.553, -4.72], [-1.536, 4.441, -4.723], [-4.617, -0.888, -4.722], [-6.153, 1.777, -4.722], [-1.54, -0.888, -4.722], [-3.078, 1.774, -4.722], [-4.618, 4.443, -4.722], [-6.153, -3.553, -2.831], [-1.538, 4.441, -2.831], [-4.615, -0.888, -2.831], [-6.153, 1.776, -2.831], [-1.538, -0.888, -2.831], [-3.077, 1.776, -2.831], [-4.615, 4.441, -2.831], [-1.538, 0.888, -2.204], [-3.077, 3.553, -2.204], [-6.153, -1.776, -2.204], [-1.538, 6.217, -2.204], [-3.077, -1.776, -2.204], [-4.615, 0.888, -2.204], [-6.153, 3.553, -2.204], [-1.538, 0.888, -0.317], [-3.077, 3.553, -0.317], [-6.153, -1.776, -0.317], [-1.538, 6.217, -0.317], [-3.077, -1.776, -0.317], [-4.615, 0.888, -0.317], [-6.153, 3.553, -0.317], [-4.615, -2.664, 0.314], [-6.153, 0.0, 0.314], [-3.077, 0.0, 0.314], [-4.615, 2.664, 0.314], [0.0, 0.0, 0.314], [-1.538, 2.664, 0.314], [-3.077, 5.329, 0.314], [-4.615, -2.664, 2.206], [-6.153, 0.0, 2.206], [-3.077, 0.0, 2.206], [-4.615, 2.664, 2.206], [0.0, 0.0, 2.206], [-1.538, 2.664, 2.206], [-3.077, 5.329, 2.206], [-1.538, 0.888, 2.831], [-3.077, 3.553, 2.831], [-6.153, -1.776, 2.831], [-1.538, 6.217, 2.831], [-3.077, -1.776, 2.831], [-4.615, 0.888, 2.831], [-6.153, 3.553, 2.831], [-1.538, 0.884, 4.724], [-3.074, 3.551, 4.722], [-6.154, -1.779, 4.722], [-1.535, 6.215, 4.724], [-3.074, -1.781, 4.723], [-4.613, 0.887, 4.722], [-6.151, 3.552, 4.723], [-6.154, -3.556, 5.345], [-1.538, 4.439, 5.35], [-4.613, -0.892, 5.34], [-6.15, 1.777, 5.347], [-1.536, -0.894, 5.349], [-3.074, 1.777, 5.348], [-4.609, 4.436, 5.35], [-6.154, -3.559, 7.23], [-4.612, -0.896, 7.225], [-6.15, 1.776, 7.239], [-3.071, 1.779, 7.242], [-1.538, 4.439, 7.247], [-4.605, 4.431, 7.248], [-1.536, -0.896, 7.246], [-6.146, -0.004, 7.852], [-3.077, 0.001, 7.846], [-4.616, -2.68, 7.856], [-4.614, 2.654, 7.88], [-6.15, -5.327, 7.874], [-1.524, 2.662, 7.883], [-3.072, 5.324, 7.889], [-4.61, -2.693, 9.729], [-6.135, -0.015, 9.744], [-0.0, -0.006, 9.765], [-1.518, 2.664, 9.779], [-3.081, 0.011, 9.746], [-4.623, 2.644, 9.806], [-3.07, 5.324, 9.836], [-4.595, -0.92, 10.311], [-1.552, -0.865, 10.36], [-3.058, 1.784, 10.383], [-6.181, 1.736, 10.4], [-4.63, 4.43, 10.398], [-1.499, 4.437, 10.414], [-6.133, -3.567, 10.53], [-2.664, 2.071, 12.777], [-5.006, 4.192, 12.787], [-1.523, -0.257, 12.726], [-4.618, -1.479, 12.638], [-6.561, 1.892, 12.832], [-1.104, 4.173, 12.828], [-6.093, -3.61, 13.116], [-6.89, 0.317, 15.133], [-4.28, -0.55, 14.91], [-1.739, -1.528, 14.999], [-2.264, 1.169, 15.168], [-3.742, -3.263, 15.321], [-2.775, 3.901, 15.228], [-4.788, 2.041, 15.202], [-5.826, -4.986, 15.273], [-6.288, -2.324, 15.285], [-1.991, -0.125, 17.484], [-5.043, 3.452, 17.555], [-6.59, -0.959, 17.553], [-2.476, 2.502, 17.539], [-4.009, -1.888, 17.521], [-7.104, 1.629, 17.569], [-2.961, 5.216, 17.576], [-4.572, 0.771, 17.542], [-6.083, -3.672, 17.574], [-4.261, -0.523, 19.91], [-5.825, -5.007, 19.951], [-2.743, 3.922, 19.877], [-4.787, 2.061, 19.904], [-6.32, -2.37, 19.894], [-1.694, -1.434, 19.939], [-3.758, -3.225, 19.865], [-6.79, 0.327, 19.877], [-2.259, 1.227, 19.81]]}}, {"contact_face": "(110)", "contact_strains_percent": [-1.8, -2.3], "area_angstrom2": 73.8, "formula": "C81Ge48Si81W23", "electron_barrier_eV": 1.58, "hole_barrier_eV": 1.33, "interface_energy_J_per_m2": 2.21, "rough_electron_barrier_at_the_opposite_face_eV": 2.0, "k_mesh": [4, 4, 1], "largest_force_eV_per_angstrom": 0.099, "relaxation_settled": true, "thickest_mixed_layer_angstrom": 0.0, "contact_atoms": 71, "contact_atoms_over_3.6_angstrom_from_the_semiconductors": 48, "structure_from_the_learned_potential": {"lattice_angstrom": [[9.23, 0.0, 0.0], [-4.615, 7.993, 0.0], [-3.842, 2.655, 37.481]], "species": ["Ge", "Ge", "Ge", "W", "Ge", "Ge", "W", "W", "W", "Ge", "Ge", "Ge", "Ge", "Ge", "W", "W", "W", "Ge", "Ge", "Ge", "Ge", "Ge", "Ge", "C", "C", "C", "C", "C", "C", "C", "C", "C", "Si", "Si", "Si", "Si", "Si", "Si", "Si", "Si", "Si", "C", "C", "C", "C", "C", "C", "C", "C", "C", "Si", "Si", "Si", "Si", "Si", "Si", "Si", "Si", "Si", "C", "C", "C", "C", "C", "C", "C", "C", "C", "Si", "Si", "Si", "Si", "Si", "Si", "Si", "Si", "Si", "C", "C", "C", "C", "C", "C", "C", "C", "C", "Si", "Si", "Si", "Si", "Si", "Si", "Si", "Si", "Si", "C", "C", "C", "C", "C", "C", "C", "C", "C", "Si", "Si", "Si", "Si", "Si", "Si", "Si", "Si", "Si", "C", "C", "C", "C", "C", "C", "C", "C", "C", "Si", "Si", "Si", "Si", "Si", "Si", "Si", "Si", "Si", "C", "C", "C", "C", "C", "C", "C", "C", "C", "Si", "Si", "Si", "Si", "Si", "Si", "Si", "Si", "Si", "C", "C", "C", "C", "C", "C", "C", "C", "C", "Si", "Si", "Si", "Si", "Si", "Si", "Si", "Si", "Si", "C", "C", "C", "C", "C", "C", "C", "C", "C", "Si", "Si", "Si", "Si", "Si", "Si", "Si", "Si", "Si", "Ge", "Ge", "Ge", "Ge", "W", "W", "Ge", "Ge", "Ge", "Ge", "W", "W", "W", "W", "W", "W", "Ge", "Ge", "Ge", "Ge", "Ge", "Ge", "Ge", "Ge", "Ge", "Ge", "Ge", "Ge", "Ge", "Ge", "Ge", "Ge", "W", "W", "W", "W", "Ge", "Ge", "Ge", "Ge", "Ge", "Ge", "Ge", "Ge", "W", "W", "W", "W"], "cartesian_positions_angstrom": [[-0.005, 3.141, -15.314], [-0.003, 0.356, -15.295], [4.609, 0.48, -15.153], [-0.004, 5.756, -15.273], [-2.311, 7.064, -15.087], [2.303, 7.066, -15.09], [4.61, 5.754, -15.178], [6.972, 1.728, -15.217], [2.25, 1.728, -15.215], [4.612, 3.111, -14.934], [2.293, 4.381, -14.964], [-2.303, 4.38, -14.961], [-0.008, 1.842, -13.224], [-0.002, 7.079, -12.974], [4.612, 1.621, -12.817], [-2.133, 5.809, -12.817], [2.127, 5.808, -12.819], [7.093, 0.535, -12.392], [2.123, 0.538, -12.393], [4.612, 6.036, -12.328], [-0.002, 4.183, -12.27], [3.175, 3.596, -12.187], [6.046, 3.596, -12.188], [1.58, 6.184, -10.503], [-1.582, 6.184, -10.502], [4.614, 0.939, -10.499], [7.655, 0.879, -10.406], [1.571, 0.879, -10.405], [-0.001, 3.596, -10.326], [4.614, 6.217, -10.309], [3.07, 3.551, -10.221], [6.158, 3.551, -10.222], [-0.002, 7.102, -9.943], [-0.002, 1.778, -9.873], [3.053, 7.09, -9.794], [-3.056, 7.09, -9.793], [3.101, 1.76, -9.76], [6.126, 1.761, -9.761], [1.539, 4.474, -9.735], [-1.542, 4.475, -9.735], [4.614, 4.445, -9.672], [-0.001, 7.103, -7.955], [-0.002, 1.772, -7.928], [3.068, 7.102, -7.877], [-3.071, 7.102, -7.877], [3.08, 1.764, -7.857], [6.146, 1.764, -7.857], [1.534, 4.454, -7.839], [-1.537, 4.454, -7.839], [4.614, 4.446, -7.801], [-0.002, 0.001, -7.269], [1.526, 7.982, -7.264], [-1.529, 7.982, -7.264], [1.533, 2.66, -7.26], [-1.536, 2.66, -7.259], [-0.002, 5.346, -7.248], [4.613, 2.655, -7.223], [-3.072, 5.337, -7.219], [3.069, 5.337, -7.219], [-0.002, 0.002, -5.356], [7.693, 2.662, -5.35], [6.154, 5.333, -5.327], [-1.534, 7.988, -5.352], [1.534, 2.662, -5.35], [-0.001, 5.338, -5.343], [1.531, 7.988, -5.352], [4.613, 2.662, -5.329], [3.074, 5.332, -5.327], [3.075, 7.109, -4.726], [6.154, 1.772, -4.727], [4.614, 4.442, -4.719], [-3.077, 7.109, -4.726], [-0.001, 1.775, -4.728], [-1.536, 4.441, -4.726], [-0.001, 7.106, -4.721], [3.074, 1.772, -4.728], [1.534, 4.441, -4.726], [3.077, 7.105, -2.831], [6.153, 1.776, -2.831], [4.615, 4.441, -2.831], [-3.077, 7.105, -2.831], [0.0, 1.776, -2.831], [-1.538, 4.441, -2.831], [0.0, 7.105, -2.831], [3.077, 1.776, -2.831], [1.538, 4.441, -2.831], [1.538, 6.217, -2.204], [4.615, 0.888, -2.204], [3.077, 3.553, -2.204], [4.615, 6.217, -2.204], [7.692, 0.888, -2.204], [6.153, 3.553, -2.204], [-1.538, 6.217, -2.204], [1.538, 0.888, -2.204], [0.0, 3.553, -2.204], [1.538, 6.217, -0.317], [4.615, 0.888, -0.317], [3.077, 3.553, -0.317], [4.615, 6.217, -0.317], [7.692, 0.888, -0.317], [6.153, 3.553, -0.317], [-1.538, 6.217, -0.317], [1.538, 0.888, -0.317], [0.0, 3.553, -0.317], [0.0, 0.0, 0.314], [7.692, 2.664, 0.314], [6.153, 5.329, 0.314], [-1.538, 7.993, 0.314], [1.538, 2.664, 0.314], [0.0, 5.329, 0.314], [1.538, 7.993, 0.314], [4.615, 2.664, 0.314], [3.077, 5.329, 0.314], [0.0, 0.0, 2.206], [7.692, 2.664, 2.206], [6.153, 5.329, 2.206], [-1.538, 7.993, 2.206], [1.538, 2.664, 2.206], [0.0, 5.329, 2.206], [1.538, 7.993, 2.206], [4.615, 2.664, 2.206], [3.077, 5.329, 2.206], [1.538, 6.217, 2.831], [4.615, 0.888, 2.831], [3.077, 3.553, 2.831], [4.615, 6.217, 2.831], [7.692, 0.888, 2.831], [6.153, 3.553, 2.831], [-1.538, 6.217, 2.831], [1.538, 0.888, 2.831], [0.0, 3.553, 2.831], [1.535, 6.215, 4.711], [4.616, 0.889, 4.726], [3.077, 3.556, 4.728], [4.619, 6.215, 4.711], [7.692, 0.893, 4.713], [6.16, 3.559, 4.725], [-1.538, 6.209, 4.723], [1.538, 0.888, 4.726], [-0.006, 3.558, 4.725], [3.077, 7.104, 5.315], [6.158, 1.786, 5.347], [4.623, 4.443, 5.351], [-3.072, 7.097, 5.344], [-0.005, 1.786, 5.347], [-1.538, 4.441, 5.387], [-0.004, 7.097, 5.344], [3.076, 1.779, 5.355], [1.53, 4.443, 5.351], [3.077, 7.103, 7.179], [-3.071, 7.093, 7.23], [-0.006, 7.093, 7.229], [-0.009, 1.789, 7.236], [6.162, 1.789, 7.235], [3.077, 1.781, 7.251], [1.526, 4.445, 7.244], [4.627, 4.444, 7.244], [-1.538, 4.443, 7.312], [1.538, 7.993, 7.793], [-4.615, 7.993, 7.793], [3.077, 5.33, 7.816], [-1.538, 7.984, 7.86], [4.626, 2.671, 7.876], [1.527, 2.671, 7.875], [7.691, 2.658, 7.94], [0.006, 5.336, 7.941], [-3.083, 5.336, 7.94], [1.545, 7.986, 9.645], [4.605, 7.986, 9.646], [3.076, 5.337, 9.686], [-1.541, 7.985, 9.754], [4.624, 2.667, 9.785], [1.525, 2.668, 9.785], [7.69, 2.629, 9.888], [0.022, 5.352, 9.884], [6.129, 5.351, 9.883], [3.075, 7.117, 10.223], [3.076, 1.767, 10.313], [0.045, 7.194, 10.432], [6.113, 1.678, 10.438], [0.038, 1.679, 10.439], [-3.125, 7.193, 10.432], [1.612, 4.447, 10.453], [4.539, 4.447, 10.452], [-1.54, 4.44, 10.566], [3.074, 7.068, 12.623], [3.073, 1.745, 12.702], [7.692, 1.726, 12.919], [-1.537, 7.067, 12.916], [5.374, 0.415, 12.909], [0.777, 0.417, 12.909], [5.397, 3.108, 12.913], [0.755, 3.11, 12.918], [5.384, 5.722, 12.94], [0.769, 5.72, 12.948], [3.076, 4.402, 12.948], [-1.539, 4.412, 13.108], [7.69, 0.394, 15.239], [3.074, 0.426, 15.24], [0.772, 4.408, 15.312], [5.376, 4.405, 15.305], [5.37, 1.721, 15.222], [0.781, 1.729, 15.22], [-3.861, 7.094, 15.221], [0.782, 7.089, 15.229], [3.075, 3.098, 15.21], [3.075, 5.724, 15.22], [-1.539, 3.075, 15.307], [-1.539, 5.741, 15.304], [5.381, 3.083, 17.604], [3.07, 7.084, 17.614], [0.769, 3.095, 17.628], [-1.535, 7.101, 17.616], [5.382, 5.72, 17.6], [7.693, 1.702, 17.612], [0.768, 5.725, 17.634], [3.072, 1.72, 17.608], [5.38, 0.403, 17.61], [3.074, 4.407, 17.62], [0.767, 0.41, 17.599], [-1.541, 4.406, 17.636], [3.075, 3.092, 19.98], [0.768, 7.069, 20.065], [-1.54, 3.088, 19.987], [-3.848, 7.105, 19.916], [3.063, 5.727, 20.006], [5.383, 1.682, 19.953], [-1.527, 5.73, 20.013], [0.769, 1.729, 19.987], [3.076, 0.406, 19.965], [0.766, 4.409, 19.978], [7.688, 0.402, 19.966], [5.382, 4.402, 19.925]]}, "structure_relaxed_in_r2scan": {"lattice_angstrom": [[9.23, 0.0, 0.0], [-4.615, 7.993, 0.0], [-3.879, 2.679, 37.521]], "species": ["Ge", "Ge", "Ge", "W", "Ge", "Ge", "W", "W", "W", "Ge", "Ge", "Ge", "Ge", "Ge", "W", "W", "W", "Ge", "Ge", "Ge", "Ge", "Ge", "Ge", "C", "C", "C", "C", "C", "C", "C", "C", "C", "Si", "Si", "Si", "Si", "Si", "Si", "Si", "Si", "Si", "C", "C", "C", "C", "C", "C", "C", "C", "C", "Si", "Si", "Si", "Si", "Si", "Si", "Si", "Si", "Si", "C", "C", "C", "C", "C", "C", "C", "C", "C", "Si", "Si", "Si", "Si", "Si", "Si", "Si", "Si", "Si", "C", "C", "C", "C", "C", "C", "C", "C", "C", "Si", "Si", "Si", "Si", "Si", "Si", "Si", "Si", "Si", "C", "C", "C", "C", "C", "C", "C", "C", "C", "Si", "Si", "Si", "Si", "Si", "Si", "Si", "Si", "Si", "C", "C", "C", "C", "C", "C", "C", "C", "C", "Si", "Si", "Si", "Si", "Si", "Si", "Si", "Si", "Si", "C", "C", "C", "C", "C", "C", "C", "C", "C", "Si", "Si", "Si", "Si", "Si", "Si", "Si", "Si", "Si", "C", "C", "C", "C", "C", "C", "C", "C", "C", "Si", "Si", "Si", "Si", "Si", "Si", "Si", "Si", "Si", "C", "C", "C", "C", "C", "C", "C", "C", "C", "Si", "Si", "Si", "Si", "Si", "Si", "Si", "Si", "Si", "Ge", "Ge", "Ge", "Ge", "W", "W", "Ge", "Ge", "Ge", "Ge", "W", "W", "W", "W", "W", "W", "Ge", "Ge", "Ge", "Ge", "Ge", "Ge", "Ge", "Ge", "Ge", "Ge", "Ge", "Ge", "Ge", "Ge", "Ge", "Ge", "W", "W", "W", "W", "Ge", "Ge", "Ge", "Ge", "Ge", "Ge", "Ge", "Ge", "W", "W", "W", "W"], "cartesian_positions_angstrom": [[0.026, 3.122, -15.273], [0.024, 0.366, -15.274], [4.639, 0.461, -15.144], [0.026, 5.753, -15.273], [-2.302, 7.057, -15.049], [2.346, 7.064, -15.025], [4.636, 5.751, -15.212], [6.975, 1.722, -15.246], [2.298, 1.716, -15.233], [4.634, 3.085, -14.944], [2.318, 4.396, -14.917], [-2.27, 4.38, -14.931], [-0.005, 1.821, -13.18], [0.011, 7.055, -12.992], [4.625, 1.578, -12.79], [-2.111, 5.813, -12.771], [2.151, 5.828, -12.736], [7.101, 0.584, -12.326], [2.111, 0.573, -12.333], [4.651, 6.138, -12.344], [-0.002, 4.178, -12.224], [3.142, 3.547, -12.188], [6.086, 3.564, -12.18], [1.571, 6.184, -10.501], [-1.578, 6.178, -10.499], [4.614, 0.944, -10.498], [7.653, 0.876, -10.383], [1.572, 0.874, -10.388], [-0.0, 3.587, -10.322], [4.609, 6.212, -10.318], [3.062, 3.547, -10.235], [6.167, 3.544, -10.229], [-0.004, 7.105, -9.908], [-0.002, 1.776, -9.843], [3.047, 7.092, -9.777], [-3.052, 7.087, -9.779], [3.102, 1.757, -9.742], [6.126, 1.758, -9.737], [1.532, 4.468, -9.72], [-1.536, 4.467, -9.719], [4.613, 4.438, -9.685], [-0.003, 7.104, -7.949], [-0.002, 1.772, -7.916], [3.068, 7.101, -7.877], [-3.074, 7.1, -7.879], [3.08, 1.767, -7.855], [6.145, 1.766, -7.851], [1.534, 4.456, -7.84], [-1.538, 4.454, -7.839], [4.612, 4.446, -7.818], [-0.002, 0.002, -7.262], [1.526, 7.984, -7.254], [-1.532, 7.984, -7.255], [1.532, 2.662, -7.251], [-1.537, 2.661, -7.25], [-0.003, 5.345, -7.24], [4.612, 2.656, -7.219], [-3.074, 5.335, -7.217], [3.069, 5.336, -7.217], [-0.002, 0.001, -5.357], [7.693, 2.663, -5.35], [6.151, 5.332, -5.331], [-1.535, 7.988, -5.352], [1.534, 2.664, -5.35], [-0.002, 5.338, -5.343], [1.531, 7.988, -5.352], [4.613, 2.665, -5.332], [3.074, 5.333, -5.331], [3.074, 7.109, -4.722], [6.154, 1.773, -4.723], [4.613, 4.442, -4.714], [-3.077, 7.108, -4.722], [-0.001, 1.775, -4.724], [-1.537, 4.442, -4.722], [-0.001, 7.106, -4.717], [3.073, 1.773, -4.724], [1.534, 4.442, -4.722], [3.077, 7.105, -2.831], [6.153, 1.776, -2.831], [4.615, 4.441, -2.831], [-3.077, 7.105, -2.831], [0.0, 1.776, -2.831], [-1.538, 4.441, -2.831], [0.0, 7.105, -2.831], [3.077, 1.776, -2.831], [1.538, 4.441, -2.831], [1.538, 6.217, -2.204], [4.615, 0.888, -2.204], [3.077, 3.553, -2.204], [4.615, 6.217, -2.204], [7.692, 0.888, -2.204], [6.153, 3.553, -2.204], [-1.538, 6.217, -2.204], [1.538, 0.888, -2.204], [0.0, 3.553, -2.204], [1.538, 6.217, -0.317], [4.615, 0.888, -0.317], [3.077, 3.553, -0.317], [4.615, 6.217, -0.317], [7.692, 0.888, -0.317], [6.153, 3.553, -0.317], [-1.538, 6.217, -0.317], [1.538, 0.888, -0.317], [0.0, 3.553, -0.317], [0.0, 0.0, 0.314], [7.692, 2.664, 0.314], [6.153, 5.329, 0.314], [-1.538, 7.993, 0.314], [1.538, 2.664, 0.314], [0.0, 5.329, 0.314], [1.538, 7.993, 0.314], [4.615, 2.664, 0.314], [3.077, 5.329, 0.314], [0.0, 0.0, 2.206], [7.692, 2.664, 2.206], [6.153, 5.329, 2.206], [-1.538, 7.993, 2.206], [1.538, 2.664, 2.206], [0.0, 5.329, 2.206], [1.538, 7.993, 2.206], [4.615, 2.664, 2.206], [3.077, 5.329, 2.206], [1.538, 6.217, 2.831], [4.615, 0.888, 2.831], [3.077, 3.553, 2.831], [4.615, 6.217, 2.831], [7.692, 0.888, 2.831], [6.153, 3.553, 2.831], [-1.538, 6.217, 2.831], [1.538, 0.888, 2.831], [0.0, 3.553, 2.831], [1.534, 6.212, 4.711], [4.617, 0.886, 4.726], [3.077, 3.554, 4.727], [4.619, 6.212, 4.711], [7.692, 0.89, 4.713], [6.161, 3.555, 4.726], [-1.538, 6.207, 4.724], [1.536, 0.886, 4.726], [-0.007, 3.555, 4.726], [3.077, 7.1, 5.311], [6.16, 1.783, 5.345], [4.625, 4.44, 5.345], [-3.073, 7.094, 5.342], [-0.006, 1.782, 5.345], [-1.538, 4.439, 5.385], [-0.004, 7.094, 5.342], [3.076, 1.776, 5.347], [1.528, 4.44, 5.346], [3.077, 7.096, 7.175], [-3.07, 7.089, 7.229], [-0.007, 7.089, 7.228], [-0.01, 1.785, 7.235], [6.162, 1.785, 7.234], [3.077, 1.776, 7.242], [1.522, 4.438, 7.237], [4.631, 4.438, 7.237], [-1.538, 4.437, 7.321], [1.536, 7.989, 7.789], [-4.614, 7.989, 7.79], [3.076, 5.318, 7.8], [-1.539, 7.981, 7.855], [4.626, 2.666, 7.865], [1.526, 2.665, 7.865], [7.691, 2.649, 7.946], [0.008, 5.335, 7.942], [-3.085, 5.334, 7.941], [1.548, 7.976, 9.642], [4.604, 7.976, 9.645], [3.077, 5.318, 9.668], [-1.539, 7.985, 9.745], [4.626, 2.659, 9.767], [1.525, 2.66, 9.767], [7.691, 2.622, 9.907], [0.022, 5.344, 9.899], [6.131, 5.345, 9.899], [3.075, 7.094, 10.191], [3.076, 1.77, 10.282], [0.044, 7.194, 10.438], [6.109, 1.67, 10.449], [0.043, 1.67, 10.45], [-3.121, 7.193, 10.44], [1.617, 4.431, 10.449], [4.537, 4.431, 10.448], [-1.539, 4.432, 10.599], [3.065, 7.083, 12.56], [3.077, 1.763, 12.656], [7.688, 1.697, 12.939], [-1.535, 7.103, 12.922], [5.37, 0.432, 12.94], [0.778, 0.432, 12.949], [5.411, 3.125, 12.896], [0.74, 3.122, 12.892], [5.386, 5.748, 12.923], [0.758, 5.741, 12.931], [3.073, 4.418, 12.978], [-1.539, 4.422, 13.157], [7.687, 0.421, 15.365], [3.078, 0.435, 15.353], [0.771, 4.426, 15.37], [5.378, 4.42, 15.36], [5.372, 1.738, 15.246], [0.773, 1.744, 15.246], [-3.856, 7.111, 15.253], [0.777, 7.109, 15.255], [3.074, 3.106, 15.218], [3.072, 5.749, 15.221], [-1.539, 3.086, 15.335], [-1.539, 5.762, 15.325], [5.378, 3.102, 17.637], [3.07, 7.092, 17.666], [0.769, 3.112, 17.661], [-1.538, 7.11, 17.671], [5.377, 5.738, 17.635], [7.688, 1.729, 17.663], [0.768, 5.744, 17.66], [3.07, 1.744, 17.654], [5.381, 0.421, 17.68], [3.077, 4.423, 17.681], [0.766, 0.433, 17.662], [-1.544, 4.423, 17.701], [3.063, 3.102, 20.029], [0.768, 7.087, 20.1], [-1.535, 3.102, 20.043], [-3.853, 7.115, 19.974], [3.058, 5.747, 20.052], [5.374, 1.715, 20.004], [-1.53, 5.755, 20.067], [0.766, 1.742, 20.027], [3.073, 0.426, 20.004], [0.762, 4.431, 19.999], [7.684, 0.421, 19.999], [5.38, 4.428, 19.979]]}}], "run_times": ["structure search with the learned potential PET-MAD, 2 runs (176 to 233 atoms): 908 to 913 s each on 16 vCPUs (AMD EPYC).", "r²SCAN relaxation in our DFT code, 2 runs (176 to 233 atoms): 261 to 357 s each on 16 vCPUs (AMD EPYC, Intel Xeon).", "r²SCAN single point in our DFT code (176 atoms): 441 s on 16 vCPUs (AMD EPYC).", "r²SCAN single point in our DFT code (233 atoms): 592 s on 16 vCPUs (Intel Xeon)."]}